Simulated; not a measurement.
{"formula": "MnPd0.75Ni0.25", "space_group": "P4/mmm", "property": "random alloy", "of": {"alloy": "MnPd1-xNix", "x": 0.25}, "method": {"name": "r²SCAN on a special quasirandom cell of 64 atoms, at 0 K and without the entropy of mixing", "program": "The DFT code, and icet 4.0 for the arrangement", "known_error": "We have no test on such alloys, and in our tests on eight alloys of two metals, the mixing energy missed the measured or fitted one by 17 meV per atom on average, and by 48 in Cu–Au."}, "notes": ["In our tests on metals, r²SCAN made strong magnets' moments 14% too large on average, and gave moments to many that have no magnetic order, which can also shift a mixing energy.", "The distances are means over each shared site's 12 nearest atoms.", "The formation energy is relative to antiferromagnetic δ-Mn (lower in r²SCAN than its usual form), ferromagnetic fcc Ni and fcc Pd (ferromagnetic in r²SCAN, unlike the real metal; the moments lower that metal by about 10 meV per Pd atom)."], "values": {"mixing_energy_meV_per_atom": 32.1, "interaction_parameter_eV_per_shared_site": 0.342, "formation_energy_eV_per_atom": -0.449, "net_spin_moment_μB_per_atom": 0.0, "mean_sizes_of_spin_moments_in_atomic_spheres_μB": {"Mn": 4.0}, "density_g_per_cm3": 8.83, "volume_Å3_per_atom": 14.05, "volume_above_vegards_law_percent": -0.8, "mean_nearest_neighbour_distances_Å": {"Mn–Pd": 2.69, "Mn–Ni": 2.64, "Pd–Pd": 2.81, "Pd–Ni": 2.77, "Ni–Ni": 2.72}}, "structure": {"cell": {"a": 2.79, "c": 3.608}, "sites": [["Mn", "1a", 0, 0, 0], [{"Pd": 0.75, "Ni": 0.25}, "1d", 0.5, 0.5, 0.5]], "relaxed_in": "r²SCAN", "starting_structure": "one between the relaxed MnPd and MnNi, both begun in the structure of MnPd, which is a calculated one from the Materials Project"}, "ground_state": {"method": "r²SCAN", "program": "dft", "energy_above_hull_meV_per_atom": 32}, "notes_on_the_results": {"notes": ["MnNi relaxes far from this structure, into space group Pm-3m, and the mixing energy and Vegard's law are taken from that form.", "The mixing energy takes the end members on the cell's own k-points, and would be 32.1 meV per atom with them on their usual meshes. In our tests on small cells of metals, the k-points left errors of up to 4 meV per atom in the mixing energy.", "The cell's spins were started in the antiferromagnetic order that was found for MnPd. Another cell, which was started in MnNi's order, gave a mixing energy of 90.8 meV per atom, at x = 0.25. No other start was tried, so a lower state may exist, and a real alloy's spins may be disordered. The mixing energy is taken from each end member's own lowest state, which for MnNi is ferromagnetic.", "MnPd has no spin on some or all of the sites of Ni, whose spins were started all parallel, which needn't be their own order.", "The structure is the supercell's average, in MnPd's symmetry, and the atoms lie up to 0.10 Å from its sites. A learned potential took the relaxation's first steps, and DFT finished it."]}, "run_times": {"this_property": ["r²SCAN single point, 9 runs (spin-polarised): from 3 s (4 atoms, 144 k-points) to 11 s (4 atoms, 1,728 k-points, light settings) on 4 vCPUs (AMD EPYC), summing to 62 s.", "r²SCAN single point (8 atoms, 864 k-points, spin-polarised, light settings): 8 s on 16 vCPUs (AMD EPYC).", "r²SCAN relaxation, 6 runs (spin-polarised): from 9 s (4 atoms, 576 k-points, 7 steps) to 28 s (4 atoms, 588 k-points, 11 steps) on 4 vCPUs (AMD EPYC), summing to 96 s.", "r²SCAN relaxation, 3 runs (4 atoms, spin-polarised, 5 steps): from 8 s (15×15×15 k-mesh) to 22 s (3,528 k-points) on 16 vCPUs (AMD EPYC), summing to 45 s.", "r²SCAN single point (2 atoms, 2,916 k-points, spin-polarised, light settings): 5 s on 4 vCPUs (AMD EPYC).", "r²SCAN single point with band energies (4 atoms, 3,528 k-points, bands at 328 k-points, spin-polarised): 10 s on 16 vCPUs (AMD EPYC).", "The learned potential PET-OMat, first guess at the structure, which DFT may not use (4 atoms): 9 s on 4 vCPUs (AMD EPYC).", "r²SCAN single point, 26 runs (spin-polarised): from 3 s (4 atoms, 180 k-points) to 65 s (4 atoms, 1,920 k-points) on 4 vCPUs, summing to 5.8 min.", "r²SCAN single point, 5 runs (spin-polarised): from 13 s (16 atoms, 256 k-points, light settings) to 11 min (64 atoms, 5×5×5 k-mesh) on 16 vCPUs, summing to 22 min.", "r²SCAN relaxation, 5 runs (4 atoms, spin-polarised): from 8 s (300 k-points, 4 steps) to 16 s (784 k-points, 10 steps) on 4 vCPUs (AMD EPYC), summing to 57 s.", "r²SCAN relaxation, 6 runs (spin-polarised): from 12 s (8 atoms, 392 k-points, 7 steps) to 9.2 min (64 atoms, 60 k-points, 7 steps) on 16 vCPUs (AMD EPYC), summing to 19 min.", "r²SCAN single point with band energies, 3 runs (2 atoms, 8,788 k-points, spin-polarised): from 5 s to 8 s (both of those: bands at 4 k-points) on 4 vCPUs (AMD EPYC), summing to 21 s.", "The learned potential PET-OMat, relaxations of the shaken end members, with the choice of their supercell (64 atoms): 19 s on 4 vCPUs (AMD EPYC).", "icet and the learned potential PET-OMat, search for a special quasirandom structure, and its relaxation to start DFT from (64 atoms): 36 s on 4 vCPUs (AMD EPYC).", "Together these used 12 vCPU-hours.", "Its runs, timed or not, include those on its pure end members."]}}